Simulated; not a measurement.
{"material": "amorphous Ge₂₉Sb₂₀Se₅₁", "nominal_atomic_percent": {"Ge": 29.0, "Sb": 20.0, "Se": 51.0}, "how_its_cells_were_made": "A learned potential (a NEP) cooled 6 melts of about 100 atoms (starting temperature 1200 K) at 0.7 K/ps, under 0.3 GPa, and another, PET-MAD, annealed them. VASP, in r²SCAN+rVV10 without spin, then relaxed each glass's atoms and volume at 0 K. The melts were cooled under a load, which was chosen to bring six trial glasses near their measured densities. So fast a quench leaves more disorder than a real glass has, and the composition may really crystallise or unmix.", "cells": 6, "density": {"method": "The volume that VASP's r²SCAN+rVV10 gave after the learned potential's quench.", "known_error": "It was about 4% under the measured density in 32 chalcogenide glasses and films.", "g_per_cm3": 4.9}, "thermal_conductivity": {"method": "Calculated by the harmonic theory of Allen and Feldman, in r²SCAN+rVV10 without spin, by our plane-wave PAW DFT code. That relaxed each cell's atoms again at its volume, to 0.003 eV/Å, and found its force constants by perturbation theory, at 300 eV and Γ. They were interpolated to 4×4×4 wavevectors, with the long-ranged forces of the Born charges. Those forces are left out in cell 6, where the filled and empty levels at that k-point, which may be a defect's, lie within 0.5 eV, and the levels there are smeared by 0.05 eV. A mode's diffusivity sums its couplings to the others by the heat flux, and we gave that sum's delta function a Gaussian's standard deviation of 0.37 to 0.39 meV, which is four spacings of the lower half of the modes. The modes have Bose–Einstein statistics, and the structure is frozen at every temperature. Anharmonicity, the long free paths of sound waves, any electrons' heat and a film's interfaces are left out.", "known_error": "It usually reads low, and it failed its check on changes. For about 35 chalcogenide glasses and films at room temperature, it gave a median of about 0.75 of the measured value, and 0.6 to 1.15 for eight in ten. Most bulk selenides read about 0.7, as did Ge₂Sb₂Te₅, the best-measured film, while one laboratory's films and two Te-rich glasses mostly read high. It followed the changes among bulk Ge–Ga–Se glasses, but among like tellurides it did worse than assuming none. Other temperatures are unchecked, and many such glasses soften or crystallise below 600 K.", "numerical_tests": "In tests on about ten chalcogenide cells, another k-point moved the value at 300 K by up to 4%, and the recommended 500 eV by about 1% at most. Leaving out the Born charges' forces lowered it by 2 to 6%. VASP's force constants, with our own sum, gave 7% more in one cell. Twice the atoms moved GeSe₂'s by −1 ± 3%.", "at_300_k_w_per_m_k": 0.164, "its_standard_error_over_the_cells": 0.005, "by_cell_at_300_k_w_per_m_k": {"1": 0.164, "2": 0.146, "3": 0.177, "4": 0.155, "5": 0.172, "6": 0.168}, "thermal_diffusivity_at_300_k_mm2_per_s": 0.12, "by_temperature_w_per_m_k": {"100 K": 0.148, "150 K": 0.157, "200 K": 0.161, "250 K": 0.162, "300 K": 0.164, "400 K": 0.165, "500 K": 0.165, "600 K": 0.165}, "notes_on_the_results": {"cautions": ["Cell 1: It had an imaginary mode of 11.2 cm⁻¹ at Γ, and was pushed along that and relaxed again."]}}, "minimum_thermal_conductivity": {"method": "Cahill and Pohl's formula, for comparison, with the speeds of sound from Voigt's averages of VASP's r²SCAN+rVV10 elastic constants. For those a learned potential proposed how the ions follow a strain.", "known_error": "It reads high. For about 35 chalcogenides, the value at 300 K was a median 1.3 times the measured one, and 1.1 to 2.1 for eight in ten. Such cells' Young's moduli average about 14% under the measured ones, so the speeds are probably a little low.", "longitudinal_and_transverse_speeds_km_per_s": [2.54, 1.41], "at_300_k_w_per_m_k": 0.31, "at_high_temperature_w_per_m_k": 0.32}, "thermodynamics": {"method": "Our harmonic sums over the same r²SCAN+rVV10 modes of our DFT code, at constant volume.", "known_error": "They weren't checked against measurements. They leave out anharmonicity, expansion, the glass transition and the configurational entropy.", "heat_capacity_j_per_g_k": {"100 K": 0.209, "150 K": 0.246, "200 K": 0.264, "250 K": 0.273, "300 K": 0.278, "400 K": 0.284, "500 K": 0.286, "600 K": 0.288}, "vibrational_entropy_at_300_k_j_per_k_and_mole_of_atoms": 41.9, "zero_point_energy_mev_per_atom": 25.1}, "vibrations": {"method": "Our sums over the same harmonic r²SCAN+rVV10 modes and Allen–Feldman diffusivities of our DFT code, with the cells pooled. A participation ratio is 1 where all atoms share a mode's energy equally.", "known_error": "They weren't checked against measurements. In four cells of various glasses, VASP's wavenumbers agreed within about 5 cm⁻¹ (root mean square). So small a cell describes the lowest band poorly, and overstates a localised mode's participation ratio.", "columns": ["per cent of the modes", "their mean diffusivity in mm²/s", "per cent of the conductivity at 300 K", "their mean participation ratio at Γ", "per cent of the infrared intensity at Γ, by the Born charges of cells 1, 2, 3, 4 and 5"], "by_wavenumber_per_cm": {"0 to 20": [1.9, 0.56, 9.4, 0.31, 0.7], "20 to 40": [8.1, 0.316, 22.2, 0.46, 2.1], "40 to 60": [10.9, 0.227, 21.5, 0.46, 4.0], "60 to 80": [11.9, 0.17, 17.5, 0.46, 5.0], "80 to 100": [10.9, 0.124, 11.6, 0.45, 6.6], "100 to 120": [8.0, 0.086, 5.9, 0.36, 5.3], "120 to 140": [4.9, 0.05, 2.1, 0.21, 5.7], "140 to 160": [5.2, 0.034, 1.5, 0.16, 6.1], "160 to 180": [5.6, 0.04, 1.8, 0.16, 10.4], "180 to 200": [6.8, 0.038, 2.1, 0.19, 12.0], "200 to 220": [7.0, 0.032, 1.8, 0.16, 10.6], "220 to 240": [4.8, 0.021, 0.8, 0.11, 8.1], "240 to 260": [5.2, 0.019, 0.8, 0.1, 9.7], "260 to 280": [4.6, 0.017, 0.6, 0.08, 7.2], "280 to 300": [3.4, 0.012, 0.3, 0.07, 4.8], "300 to 320": [0.8, 0.007, 0.0, 0.04, 1.8]}}, "dielectric_response": {"method": "Perturbation theory in r²SCAN+rVV10 by our DFT code, on one shifted k-point, with the ions' part from the harmonic modes at Γ. One soft mode can dominate that part in a cell, so these are medians over cells 1, 2, 3, 4 and 5.", "known_error": "These weren't checked against measurements, and defect levels in a quenched cell's gap can inflate them. In 99 chalcogenide cells the electronic constant was a median 6% above that of a method in VASP, and the static one 9%. In cells 1, 2, 3, 4 and 5, the program warned that the k-points may be too few for this response.", "electronic_dielectric_constant": 11.7, "static_dielectric_constant": 24.8, "mean_born_charges_e": {"Ge": 2.08, "Sb": 1.92, "Se": -1.82}}, "run_times": ["r²SCAN+rVV10 relaxation, perturbation theory with a field and Allen–Feldman sums in our DFT code, 5 runs (100 atoms): 967 to 1,890 s each on 16 vCPUs (AMD EPYC).", "r²SCAN+rVV10 relaxation, perturbation theory and Allen–Feldman sums in our DFT code (100 atoms): 901 s on 16 vCPUs (AMD EPYC)."]}